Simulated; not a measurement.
{"formula": "Y3ScO6", "space_group": "Ia-3", "property": "point defect", "of": {"defect": "interstitial H"}, "method": {"name": "r²SCAN supercell at one k-point, searched from several starting structures in PBEsol, corrected for its size, and set against HSE06's band edges", "program": "VASP 6.6.1, with our DFT code for the band edges and the permittivity, and pydefect 0.10.1 for the correction", "known_error": "Hydrogen's levels were 0.07 eV from measured ones on average in eight semiconductors, though in wide gaps it came out deep where a shallow state is also seen; formation energies were 0.5 eV off for Schottky and Frenkel pairs, nearly all in halides, and a like calculation of neutral oxygen vacancies was 0.8 eV off."}, "notes": ["Charges from +1 to −1 were calculated, in a supercell of 80 atoms whose images lie 10.4 Å apart. There, at one mean-value k-point, away from Γ, VASP relaxed ten defect structures with PBEsol, and then, with r²SCAN, the best at each charge that the defect held. A relaxation stops, often at its first step in the second functional, once it is predicted to gain under 4 meV more in the first or 8 meV in the second, and that gain is counted. One that runs out of steps may have up to 50 meV left. The size correction (after Kumagai and Oba) uses a static permittivity of 14.5.", "Only its likeliest places were calculated, so a lower one may have been missed. Only the nearest neighbours are listed, so longer bonds may be left out. HSE06 often makes so wide a gap too narrow, by a few tenths of an eV or, in the widest, by over 2 eV, so levels may lie further from one edge or both than is given, and one just inside the true gap may be missed. The edges' error also passes into the formation energies of charged states, and of those with a shallow or localised carrier.", "The remaining notes are on the crystal's structure and ground state.", "The gap in r²SCAN is typically 20 to 30% too narrow, by our tests."], "caution": "Some of these results are doubtful; see the notes after them.", "structure": {"cell": {"a": 10.421}, "sites": [["Y", "24d", 0.2856, 0, 0.25], ["Sc", "8a", 0, 0, 0], ["O", "48e", 0.0921, 0.1357, 0.6277]], "relaxed_in": "r²SCAN", "starting_structure": "an ordered model of a disordered alloy, made by putting other elements into a structure from the Materials Project or the Crystallography Open Database and relaxing it with the learned potential PET-OMat"}, "values": {"host_band_gap_eV": 5.37, "stable_charges": [1, -1], "further_charges_may_be_stable": true, "transition_levels": [{"charges": "+1/-1", "above_valence_band_eV": 3.43, "below_conduction_band_eV": 1.94}], "formation_energy_with_fermi_level_at_valence_band_top_eV": {"+1": -2.04, "-1": 4.82}, "formation_energy_with_fermi_level_in_mid_gap_eV": 0.64, "growth_for_these_energies": {"favours_the_defect": "most", "chemical_potentials_from_elements_at_0_K_eV": {"H": -0.71}, "in_equilibrium_with": ["H₂ gas at 1000 K and 1 bar"]}}, "ground_state": {"method": "r²SCAN", "program": "our DFT code", "energy_above_hull_meV_per_atom": 29, "magnetic_order": "none"}, "notes_on_the_results": {"notes": ["Aligned by the mean electrostatic potential, HSE06's valence-band top lies 0.73 eV below r²SCAN's, and its conduction-band bottom 0.30 eV above r²SCAN's, whose gap is 4.34 eV with the supercell's settings. Unless it is said below, a deep level stays put while those edges move, so its depth changes by that edge's shift.", "The level (+1/−1) is where those two charges cross, but the charge 0 may be stable between them, since the search for a trapped electron found only one that has at most a quarter of its orbital on any one atom, and whose depth this method can't give. Such a carrier can still be a small polaron that one atom shares with its neighbours. By r²SCAN or r²SCAN+rVV10, with the self-interaction taken out, most that we examined had over two thirds of their orbital on seven atoms. The charge of −1 may not be stable at all, since the state at a charge of 0 may lie lower.", "At a charge of +1, it has 1 O at 1.01 Å. At a charge of −1, it has 3 Y at 2.13 to 2.18 Å and 3 O at 2.39 to 2.44 Å.", "These further numbers aren't settled. A state at a charge of 0 isn't counted, since a carrier might trap itself more deeply. If it is counted, then by r²SCAN's own states, at +1, 0 and −1, the metastable (+1/0) lies 0.57 eV below the conduction-band bottom. At a charge of 0 the search for a trapped electron found one that is bound by 0.73 eV, but only 23% of it lies on its leading atom. The distortion that traps the electron costs 1.08 eV, so that its light would peak at 3.55 eV.", "H₂ is taken as no richer than at 1000 K and 1 bar, and all else is at 0 K. Steam and hydrogen's other gaseous compounds are counted only as solids at 0 K, so in a crystal that hydrogen reduces easily the true formation energy is higher. With the Fermi level less than 2.04 eV above the valence-band top, or less than 0.55 eV below the conduction-band bottom, its energy is below zero, so it would form until it had pushed the Fermi level back.", "The remaining notes are on the crystal's structure and ground state.", "The crystal lies 29 meV per atom above another structure of this formula, one built by analogy with a form of Ho₃ScO₆, in space group R-3."]}, "run_times": {"this_property": ["Our DFT code, r²SCAN single point (40 atoms, 3×3×3 k-mesh): 14 s on 4 vCPUs (Intel Xeon).", "Our DFT code, HSE06 single point with band energies (40 atoms, 2×2×2 k-mesh, bands at 1 k-point): 62 s on 16 vCPUs (AMD EPYC).", "Our DFT code, r²SCAN single point with band energies (40 atoms, 32 k-points, bands at 4 k-points): 19 s on 4 vCPUs (Intel Xeon).", "Our DFT code, r²SCAN DFPT Γ-point phonons, permittivity and Born charges with their ground state (40 atoms, 3×3×3 k-mesh, further k-points of its own for the field's response): 97 s on 16 vCPUs (AMD EPYC).", "pydefect, finite-size charge corrections, 18 runs: 2 to 8 s each on 4 vCPUs, summing to 57 s.", "Its runs, timed or not, include those on the perfect crystal, and any on an element, but not those behind its hull of competing phases."]}}